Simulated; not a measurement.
{"formula": "InAlSb2", "space_group": "I-42d", "property": "point defect", "of": {"defect": "Sn on In's site"}, "method": {"name": "HSE06 supercell at one k-point, with the atoms held where r²SCAN+rVV10 left them after a search in PBEsol, and corrected for its size", "program": "VASP 6.6.1, with our DFT code for the band gap and the permittivities, and pydefect 0.10.1 for the correction", "known_error": "Twenty donors' levels were 0.13 eV from measured ones on average, but the eight deeper than 0.1 eV were 0.3 off and the worst 1.2."}, "notes": ["Charges from +1 to −1 were calculated, in a supercell of 48 atoms whose images lie 11.8 Å apart. There, at one mean-value k-point, away from Γ, VASP relaxed nine defect structures with PBEsol, and then, with r²SCAN+rVV10, the best at each charge that the defect held. A relaxation stops, often at its first step in the second functional, once it is predicted to gain under 4 meV more in the first or 8 meV in the second, and that gain is counted. One that runs out of steps may have up to 50 meV left. The size correction (after Kumagai and Oba) uses a static permittivity of 13.6 to 13.8 by axis.", "Only the nearest neighbours are listed, so longer bonds may be left out.", "The remaining notes are on the crystal's structure and ground state.", "Without spin–orbit coupling, a narrow gap in r²SCAN+rVV10 of a compound of Sb, Te, Hg or Tl can be too wide as well as too narrow.", "With spin–orbit coupling a gap in r²SCAN+rVV10 is usually too narrow, so it needn't be nearer the real one than the gap without."], "structure": {"cell": {"a": 6.335, "c": 12.634}, "sites": [["In", "4a", 0, 0, 0], ["Al", "4b", 0, 0, 0.5], ["Sb", "8d", 0.271, 0.25, 0.125]], "relaxed_in": "r²SCAN+rVV10", "starting_structure": "a calculated one from the Alexandria database"}, "values": {"host_band_gap_eV": 1.33, "stable_charges": [1, 0], "further_charges_may_be_stable": true, "transition_levels": [{"charges": "+1/0", "above_valence_band_eV": 1.26, "below_conduction_band_eV": 0.07}]}, "ground_state": {"method": "r²SCAN+rVV10", "program": "our DFT code", "energy_above_hull_meV_per_atom": 0, "magnetic_order": "none"}, "notes_on_the_results": {"notes": ["VASP then ran HSE06 on four of the defect's structures and on the perfect cell, with the atoms held. Those are the states that were stable in r²SCAN or might become so, and the hybrid hasn't tested any other charge. The valence-band top is the perfect cell's highest level, moved by r²SCAN's step from its k-point to the true top, and the gap of 1.3 eV is HSE06's by our DFT code. These values leave out spin–orbit coupling, which narrows the ground state's gap by 0.20 eV.", "As the Fermi level rises through the gap, the defect's charge goes from +1 to 0. (+1/0) lies 1.26 eV above the valence-band top and 0.07 eV below the conduction-band bottom. No negative state was found to be stable in the gap (but no starting structure put a second electron into the first one's distortion).", "Counting from the valence-band top, the study from r²SCAN+rVV10's energies, in the same gap, has (+1/0) at 1.04 eV. That study's energy at a charge of 0 isn't plain r²SCAN's, whose self-interaction tends to spread a carrier. The trapped electron's energy is taken from its orbital, as calculated in the same structure without that carrier. Not all of that study's levels are settled.", "At a charge of +1, it has 4 Sb at 2.83 Å, where In had 4 Sb at 2.82 Å. At a charge of 0, with one unpaired electron and 70% of the atoms' spin on one Sn and three Sb, it has 4 Sb at 2.90 Å, where In had 4 Sb at 2.82 Å."]}, "run_times": {"this_property": ["Our DFT code, r²SCAN single point, 2 runs (8 atoms): 6 s (36 k-points) and 11 s (147 k-points) on 4 vCPUs (AMD EPYC).", "Our DFT code, r²SCAN single point with band energies, 3 runs (8 atoms): from 6 s (36 k-points, bands at 7 k-points) to 11 s (36 k-points, bands at 39 k-points) on 4 vCPUs (AMD EPYC), summing to 26 s.", "Our DFT code, HSE06 single point with band energies (8 atoms, 75 k-points, bands at 2 k-points): 57 s on 16 vCPUs (AMD EPYC).", "Our DFT code, r²SCAN DFPT Γ-point phonons, permittivity and Born charges with their ground state (8 atoms, 5×5×5 k-mesh, further k-points of its own for the field's response): 41 s on 16 vCPUs (AMD EPYC).", "pydefect, finite-size charge corrections, 14 runs: 2 to 3 s each on 4 vCPUs (AMD EPYC), summing to 35 s.", "Its runs, timed or not, include those on the perfect crystal, and the semilocal search for the defect's structures."]}}